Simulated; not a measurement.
{"formula": "Mg3ZnS4", "space_group": "P-43m", "property": "piezoelectric response", "method": {"name": "r²SCAN, from the Berry phases and stresses of strained cells, the Born charges and the vibrations at Γ, at 0 K", "program": "dft", "known_error": "In our tests of r²SCAN on three crystals like wurtzite, d₃₃ was 2 to 20% from the measured one, and a soft crystal's coefficients, or those whose electrons' and atoms' parts largely cancel, can be much further off."}, "notes": ["The coefficients are the independent ones of one domain, in Voigt's notation, with x along a and y in the plane of a and b. e is for a held strain, and d for a free crystal.", "The remaining notes are on the crystal's structure and ground state.", "The gap in r²SCAN is typically 20 to 30% too narrow, by our tests."], "values": {"largest_longitudinal_e_C_per_m2": 0.31, "largest_longitudinal_d_pC_per_N": 4.6, "largest_shear_d_pC_per_N": 7.9, "size_of_hydrostatic_d_pC_per_N": 0.0, "largest_longitudinal_g_mV_m_per_N": 72.8, "largest_thickness_coupling_k2_percent": 1.5, "largest_shear_thickness_coupling_k2_percent": 3.4, "largest_clamped_film_e31f_C_per_m2": 0.27, "largest_harvesting_figure_GPa": 1.2, "e_C_per_m2": {"e14": 0.27}, "d_pC_per_N": {"d14": 7.9}, "elastic_constants_GPa": {"C11": 81.9, "C12": 55.3, "C44": 34.5}}, "structure": {"cell": {"a": 5.594}, "sites": [["Mg", "3c", 0, 0.5, 0.5], ["Zn", "1a", 0, 0, 0], ["S", "4e", 0.2437, 0.2437, 0.2437]], "relaxed_in": "r²SCAN", "starting_structure": "a calculated one from the Alexandria database"}, "ground_state": {"method": "r²SCAN", "program": "dft", "energy_above_hull_meV_per_atom": 35, "magnetic_order": "none"}, "notes_on_the_results": {"notes": ["The longitudinal e is largest in size along [111], at +0.31 C/m². Of that, −0.54 comes from the electrons with the atoms held, and +0.85 from the atoms' shifts.", "A plate's most nearly longitudinal thickness vibration has a coupling k² of up to 1.5%, with the plate's normal along [111]. Along it, the static permittivity with the cell held is 6.8, and the stiffness against stretching is 110 GPa. A shear thickness vibration's k² is up to 3.4%, with the normal along [110]. Its motion is along (x, y, z) = (0.00, 0.00, 1.00), with an e of 0.27 C/m² in size and a stiffness at zero field of 34.5 GPa. The static permittivity along that normal is 6.8.", "In a film that its substrate holds in the plane, the transverse coefficient e₃₁,f, which is the charge on its faces for a stretch in the plane, is up to 0.27 C/m² in size, with the film's normal along [111]. With that normal, e₃₁,f is −0.27 C/m² for any stretch in the plane. Of the −0.27, +0.47 comes from the electrons with the atoms held, and −0.74 from the atoms' shifts. The harvesting figure e₃₁,f²/ε is up to 1.2 GPa, with the normal along [111], where the film's relative permittivity is 6.9.", "In size, the largest longitudinal d is 4.6 pC/N, along [111]. The largest voltage coefficient g of a plate with electrodes on its faces, which is d over the free crystal's permittivity, both along its normal, is 72.8 mV m/N, along [111]. The largest shear coefficient of any cut is 7.9 pC/N in size, with the field along [001], and the shear in the plane normal to the field. The crystal isn't polar, so an equal pressure on all sides gives no polarisation."]}, "run_times": {"this_property": ["r²SCAN DFPT Γ-point phonons, permittivity and Born charges with their ground state (8 atoms, 54 k-points, further k-points of its own for the field's response): 38 s on 4 vCPUs (AMD EPYC).", "r²SCAN single point with Berry-phase polarisation, 3 runs (8 atoms, 5×5×5 k-mesh): 11 to 19 s each on 4 vCPUs (AMD EPYC), summing to 46 s.", "Together these used 5.6 vCPU-minutes."]}}